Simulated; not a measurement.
{"compound": "Er2(OtBu)2(C5H5)4", "formula": "C28H38Er2O2", "g_per_mol": 741.1, "ligands_with_charges_guessed_from_their_bond_lengths": {"OtBu": "CC(C)(C)[O-], bound by 1 O to 2 metal atoms", "C5H5": "c1cc[cH-]c1, bound by 5 C"}, "crystal": "The start is a measured structure (at 200 K, Pagano and Schnick, 2008, doi:10.1107/S1600536808004248; COD 2217836). As it's used here, it's in P2_1/c and is made of molecules, with 2 C28H38Er2O2 in a primitive cell.", "method": "Plane-wave PAW DFT in VASP 6.6.1, at 520 eV, without spin–orbit coupling. rev-vdW-DF2 relaxed the crystal, with its cell and in its starting symmetry unless a mode at Γ proved clearly unstable, and the free molecule. r²SCAN-D4, r²SCAN+rVV10 and, in all but the dearest crystals, PBE0-D4 are single points on those structures. The compound is taken to stay this crystal and to evaporate whole: melting, other crystal forms, the loss of a ligand and decomposition weren't calculated, so a value doesn't show that it can be sublimed. Each molecule is in a cube that keeps it over 9 Å from its images, with a dipole correction. The crystal's k-mesh is 2×2×1 for its energies, in a primitive cell of 8.3×9.8×15.6 Å, and repeats over at least 10.5 Å for its relaxation. PBE0's exact exchange is cut off at 7 Å in both phases. No other size of molecule was tried in the vapour. Every method shares rev-vdW-DF2's harmonic vibrations. The crystal has no thermal expansion or disorder, which overstates the entropy of sublimation and the pressure. The gas is ideal, with one conformer and any mirror image. Above its melting point the real pressure is the liquid's, which is lower. The vibrations come from finite differences, of 0.007 Å in the gas and 0.007 Å in the crystal, in a cell of 280 atoms at one k-point, with Phonopy and no dipole–dipole correction. Imaginary modes count as real, and none as under 8 cm⁻¹. By our own approximation, each group that can turn has a weak further spring, so that its entropy tends to a free rotor's and doesn't grow without limit.", "known_errors": ["In a check against measurements, rev-vdW-DF2 met our marks for enthalpies and temperatures, but missed our mark for changes between like compounds. They're mostly halides, carbonyls, cyclopentadienyls and β-diketonates, with no amide or alkoxide. Some vibrations, single points and gases' shapes were redone after its first scores.", "On 69 measured crystals the enthalpy's mean error was 13% in rev-vdW-DF2, 13% in r²SCAN-D4, 19% in r²SCAN+rVV10 and 11% in PBE0-D4, with biases of +8%, +3%, +17% and +3%. Part of that is the measurements', as two of one compound differ by 13% on average, in the 39 that have several. In rev-vdW-DF2 the change between 92 like pairs was off by 14 kJ/mol (81% of its mean size), with the right sign in 40 of the 53 changes of 10 kJ/mol or more.", "On 29, the kelvins at which a measured pressure is reached were off by 8%, 12%, 8% and 12%, in that order of methods, and the pressures by a mean 1.0, 1.6, 1.0 and 1.7 powers of ten. For the 16 metal-organics, hypothetical packings included, log10 of the calculated pressure over the measured one averaged +1.2, +1.9, +0.1 and +2.4, and 9 M(acac)3's entropies of sublimation were 12 to 20% too high, which r²SCAN+rVV10's high enthalpies offset.", "Hypothetical packings were off by 24% in 25 enthalpies and 15% in 6 temperatures, in rev-vdW-DF2. The worst temperature, ZrBr4's, was off by -44%.", "A second DFT program, our DFT code, repeated 44 early crystals' static energies on the same structures. It differed by a mean 1.5% in r²SCAN+rVV10, but was always lower in rev-vdW-DF2: by 4 to 7% for compounds with carbon, and by up to 18% for halides.", "In small crystals, 680 eV (six tested) or finer grids (five) moved the static energies by 0.6% at most. Another 3 Å on the least vacuum and the mesh's least repeat (eleven) moved them by up to 0.3%, or 2% in SbI3. A larger cell for the vibrations moved six crystals' entropies by up to 1.6%, and their lowest optical modes by up to 7%, but in 39 whose first cell had forces of over 0.04 eV/Å it moved the entropy by up to 6%, and in 17 of those a low mode by 10 to 58%. ", "For a random 30 early molecules of over 35 atoms, a longer search of the gas's shapes, from another seed, gained at most 0.6 kJ/mol (0.3% of the static energy). "], "spin": {"net_unpaired_electrons": "0", "about": "No other spin of the crystal's own molecule was calculated. The monomer's spin was chosen separately. The 4f shell of Er is held in the core, and isn't counted."}, "sublimation": [{"change": "Er2(OtBu)2(C5H5)4, crystal → Er2(OtBu)2(C5H5)4, gas", "static_energy_kJ_per_mol": {"rev-vdW-DF2": 173.9, "r²SCAN-D4": 149.6, "r²SCAN+rVV10": 179.9, "PBE0-D4": 142.0, "range": "37.9 kJ/mol, 23% of their mean size"}, "enthalpy_at_298_K_kJ_per_mol": {"rev-vdW-DF2": 169.9, "r²SCAN-D4": 145.5, "r²SCAN+rVV10": 175.8, "PBE0-D4": 137.9, "range": "37.9 kJ/mol, 24% of their mean size"}, "entropy_at_298_K_and_1_bar_J_per_mol_K": 228, "zero_point_change_kJ_per_mol": -2.2}, {"change": "1/2 Er2(OtBu)2(C5H5)4, crystal → ErC14H19O (the monomer), gas", "static_energy_kJ_per_mol": {"rev-vdW-DF2": 186.2, "r²SCAN-D4": 172.9, "r²SCAN+rVV10": 194.7, "PBE0-D4": 167.2, "range": "27.5 kJ/mol, 15% of their mean size"}, "enthalpy_at_298_K_kJ_per_mol": {"rev-vdW-DF2": 176.8, "r²SCAN-D4": 163.5, "r²SCAN+rVV10": 185.4, "PBE0-D4": 157.9, "range": "27.5 kJ/mol, 16% of their mean size"}, "entropy_at_298_K_and_1_bar_J_per_mol_K": 273, "zero_point_change_kJ_per_mol": -7.9}], "vapour_pressure_over_the_crystal": {"°C": [25, 225, 275, 325], "log10_Pa": {"r²SCAN-D4": [-8.5, 2.1, 4.8], "r²SCAN+rVV10": [-13.1, -0.3, 1.4, 2.8], "PBE0-D4": [-7.3, 2.8, 4.2, 5.3]}, "K_at_which_it_is_133_Pa_(1_Torr)": {"rev-vdW-DF2": 545, "r²SCAN-D4": 499, "r²SCAN+rVV10": 572, "PBE0-D4": 478, "range": "94 K, 18% of their mean size"}, "share_of_the_molecules_there": {"Er2(OtBu)2(C5H5)4": {"rev-vdW-DF2": 0.023, "r²SCAN-D4": 0.27, "r²SCAN+rVV10": 0.037, "PBE0-D4": 0.42}, "ErC14H19O (the monomer)": {"rev-vdW-DF2": 0.98, "r²SCAN-D4": 0.73, "r²SCAN+rVV10": 0.96, "PBE0-D4": 0.58}}}, "parts_of_the_first_static_energy_kJ_per_mol": {"parting_the_rigid_molecules_in_rev-vdW-DF2": 177.6, "their_relaxing_in_the_gas_in_rev-vdW-DF2": -3.6, "the_D4_term_of_r²SCAN-D4": 98.5, "the_D4_term_of_PBE0-D4": 155.5}, "in_rev-vdW-DF2": {"mean_bonds_Å": {"measured": {"Er–O": 2.26, "Er–C": 2.671, "Er to Er (bridged, and perhaps no bond)": 3.502}, "relaxed_crystal": {"Er–O": 2.246, "Er–C": 2.665, "Er to Er (bridged, and perhaps no bond)": 3.461}, "gas": {"Er–O": 2.255, "Er–C": 2.666, "Er to Er (bridged, and perhaps no bond)": 3.482}}, "crystal": {"density_g_per_cm3": 1.986, "short_contacts_between_molecules_Å": {"C···H": 2.68, "C···C": 3.29, "H···H": 2.21}, "lowest_optical_modes_at_Γ_cm-1": "17 27 31 31 45 45 50 51 54 57 59 60", "space_group": "P2_1/c", "hall_symbol": "-P 2ybc", "cell_Å_and_degrees": [8.271, 15.596, 11.428, 90.0, 122.797, 90.0], "fractional_sites": "Er 0.5874 0.9646 0.1676; O 0.3644 0.9309 0.9463; C 0.3265 0.7808 0.8637; C 0.0541 0.8840 0.7461; C 0.1676 0.8302 0.9844; C 0.2313 0.8579 0.8867; C 0.7043 0.8008 0.2252; C 0.7965 0.8439 0.3549; C 0.7826 0.8324 0.1494; C 0.9286 0.9036 0.3582; C 0.9209 0.8957 0.2312; C 0.5765 0.9953 0.3937; C 0.5736 0.0778 0.3408; C 0.4041 0.9524 0.2953; C 0.3969 0.0866 0.2099; C 0.2923 0.0096 0.1821; H 0.2193 0.7289 0.8157; H 0.4499 0.7566 0.9622; H 0.3737 0.7968 0.7932; H 0.9729 0.9353 0.7580; H 0.9574 0.8284 0.6987; H 0.0956 0.9052 0.6737; H 0.2928 0.8161 0.0896; H 0.0797 0.7715 0.9439; H 0.0796 0.8797 0.9925; H 0.5980 0.7499 0.1918; H 0.7695 0.8335 0.4371; H 0.7442 0.8113 0.0468; H 0.0223 0.9467 0.4437; H 0.0070 0.9316 0.2023; H 0.6894 0.9699 0.4942; H 0.6848 0.1265 0.3941; H 0.3629 0.8882 0.3070; H 0.3487 0.1426 0.1428; H 0.1524 0.9966 0.0887"}, "gas": {"Er2(OtBu)2(C5H5)4": {"search": "The learned potential OrbMol-v2 relaxed 24 shaken starts, with any groups turned, and no other isomer tried. DFT relaxed the shape that it has in the crystal's start, and the potential's lowest. They ended within 0.3 kJ/mol.", "ligand_atoms_at_bonding_distance": "Er has 10 C and 2 O (×2)", "dipole_D": 0.0, "symmetry_within_0.3_Å": {"symmetry_number": 2}, "lowest_modes_cm-1": "39 43 48 57 58 66 71 89 91 92 98 113", "structure_Å": "Er -1.202 0.923 -0.856; Er 1.202 -0.923 0.856; O 1.032 0.623 -0.777; O -1.032 -0.623 0.777; C 2.314 0.346 -2.874; C 3.389 1.289 -0.834; C 1.668 2.611 -2.060; C -2.314 -0.346 2.874; C -3.389 -1.289 0.834; C -1.668 -2.611 2.060; C 2.079 1.202 -1.622; C -2.079 -1.202 1.622; C -1.265 0.707 -3.527; C -2.573 1.086 -3.143; C -1.035 -0.612 -3.049; C -3.143 0.021 -2.401; C -2.189 -1.035 -2.357; C -2.811 3.049 -0.693; C -2.854 2.458 0.592; C -1.500 3.545 -0.907; C -1.574 2.616 1.190; C -0.741 3.286 0.269; C 2.811 -3.049 0.693; C 2.854 -2.458 -0.592; C 1.500 -3.545 0.907; C 1.574 -2.616 -1.190; C 0.741 -3.286 -0.269; C 1.265 -0.707 3.527; C 2.573 -1.086 3.143; C 1.035 0.612 3.049; C 3.143 -0.021 2.401; C 2.189 1.035 2.357; H 3.104 0.808 -3.486; H 1.409 0.280 -3.489; H 2.641 -0.667 -2.612; H 3.297 1.970 0.022; H 4.194 1.665 -1.485; H 3.696 0.297 -0.466; H 0.706 2.593 -2.596; H 2.423 3.026 -2.747; H 1.581 3.287 -1.200; H -3.104 -0.808 3.486; H -1.409 -0.280 3.489; H -2.641 0.667 2.612; H -3.297 -1.970 -0.022; H -4.194 -1.665 1.485; H -3.696 -0.297 0.466; H -0.706 -2.593 2.596; H -2.423 -3.026 2.747; H -1.581 -3.287 1.200; H -0.581 1.303 -4.129; H -3.054 2.031 -3.382; H -0.138 -1.204 -3.201; H -4.146 0.002 -1.977; H -2.320 -2.009 -1.891; H -3.643 3.113 -1.389; H -3.732 2.010 1.056; H -1.152 4.067 -1.797; H -1.286 2.297 2.186; H 0.295 3.565 0.448; H 3.643 -3.113 1.389; H 3.732 -2.010 -1.056; H 1.152 -4.067 1.797; H 1.286 -2.297 -2.186; H -0.295 -3.565 -0.448; H 0.581 -1.303 4.129; H 3.054 -2.031 3.382; H 0.138 1.204 3.201; H 4.146 -0.002 1.977; H 2.320 2.009 1.891"}, "ErC14H19O (the monomer)": {"search": "The learned potential OrbMol-v2 relaxed 32 shaken starts, with its groups turned and its ligands swung about the metal. DFT relaxed the shape that it has in the crystal's start, and the potential's lowest. They ended within 0.3 kJ/mol. One ring was then turned halfway to its next atom and it was relaxed again, which gained under 0.3 kJ/mol, if anything.", "net_unpaired_electrons": 0, "ligand_atoms_at_bonding_distance": "Er has 10 C and 1 O", "dipole_D": 0.21, "symmetry_within_0.3_Å": {"symmetry_number": 1, "is_chiral": true}, "lowest_modes_cm-1": "4 10 26 30 34 89 96 130 214 219 225 231", "structure_Å": "Er 0.211 0.182 -0.192; O -1.078 -0.836 0.960; C -1.741 -1.232 3.231; C -1.722 -3.076 1.514; C -3.408 -1.214 1.345; C -1.976 -1.582 1.756; C 1.677 -0.833 -2.112; C 1.052 0.298 -2.695; C 0.666 -1.799 -1.829; C -0.345 0.045 -2.749; C -0.580 -1.259 -2.230; C 0.876 2.719 -0.096; C 0.091 2.466 1.067; C 2.098 2.015 0.040; C 0.829 1.607 1.918; C 2.062 1.311 1.276; H -0.704 -1.471 3.514; H -2.420 -1.794 3.893; H -1.907 -0.156 3.395; H -1.872 -3.317 0.451; H -2.401 -3.703 2.114; H -0.685 -3.330 1.784; H -3.576 -0.136 1.494; H -4.153 -1.768 1.939; H -3.566 -1.447 0.281; H 2.746 -0.958 -1.945; H 1.551 1.205 -3.028; H 0.823 -2.783 -1.390; H -1.100 0.715 -3.162; H -1.548 -1.746 -2.133; H 0.599 3.364 -0.929; H -0.896 2.877 1.276; H 2.917 2.005 -0.677; H 0.495 1.216 2.876; H 2.861 0.691 1.681"}}}, "doubts": ["Some of these results are doubtful; see the notes after them."], "notes_on_the_results": {"doubts": ["Free ErC14H19O (the monomer) has 2 modes under 15 cm⁻¹ in size. Unless it's only a group's turning, such a mode swings too far in the harmonic model, and each may overstate the pressure two to four times."]}, "run_times": ["r²SCAN single point on a molecule, to choose its spin, in VASP (70 atoms): 110 s on 32 vCPUs (AMD EPYC).", "rev-vdW-DF2 relaxation of a crystal and its cell in VASP (140 atoms): 2,228 s on 16 vCPUs (AMD EPYC).", "rev-vdW-DF2 force constants of a crystal by finite differences in VASP, 10 runs (280 atoms): 2,292 to 4,396 s each on 32 vCPUs (AMD EPYC, Intel Xeon).", "phonons and free energies from the force constants, in Phonopy (140 atoms): 4 s on 4 vCPUs (Intel Xeon).", "single points on a crystal, up to r²SCAN+rVV10, in VASP (140 atoms): 997 s on 16 vCPUs (Intel Xeon).", "single points on a crystal, up to PBE0, in VASP (140 atoms): 3,347 s on 16 vCPUs (Intel Xeon).", "rev-vdW-DF2 single point on a molecule in its crystal's shape, in VASP (70 atoms): 128 s on 32 vCPUs (AMD EPYC).", "a search of a molecule's shapes, with the learned potential OrbMol-v2, 3 runs (35 to 70 atoms): 107 to 570 s each on 8 vCPUs (AMD EPYC, Intel Xeon).", "rev-vdW-DF2 relaxation of a molecule in VASP, 2 runs (70 atoms): 807 to 1,296 s each on 32 vCPUs (AMD EPYC, Intel Xeon).", "rev-vdW-DF2 force constants of a molecule by finite differences in VASP, 5 runs (70 atoms): 776 to 1,089 s each on 32 vCPUs (AMD EPYC, Intel Xeon).", "single points on a molecule, up to r²SCAN+rVV10, in VASP (70 atoms): 758 s on 32 vCPUs (AMD EPYC).", "single points on a molecule, up to PBE0, in VASP (70 atoms): 727 s on 32 vCPUs (AMD EPYC).", "r²SCAN single point on a molecule, to choose its spin, in VASP (35 atoms): 83 s on 16 vCPUs (AMD EPYC).", "rev-vdW-DF2 relaxation of a molecule in VASP, 3 runs (35 atoms): 887 to 1,389 s each on 16 vCPUs (AMD EPYC, Intel Xeon).", "rev-vdW-DF2 force constants of a molecule by finite differences in VASP, 5 runs (35 atoms): 1,426 to 2,191 s each on 16 vCPUs (AMD EPYC, Intel Xeon).", "single points on a molecule, up to r²SCAN+rVV10, in VASP (35 atoms): 435 s on 16 vCPUs (Intel Xeon).", "single points on a molecule, up to PBE0, in VASP (35 atoms): 261 s on 16 vCPUs (AMD EPYC)."]}